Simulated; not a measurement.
{"film": "Ir", "face": "Ir(111)", "precursor": "Ir(MeCp)(chd)", "co_reactants": ["CH3CH2I", "H2"], "abbreviations": {"MeCpH": "1-methylcyclopentadiene, C6H8", "MeCp": "methylcyclopentadienyl, C6H7", "chd": "1,3-cyclohexadiene, C6H8", "C6H6": "benzene, C6H6"}, "about": "A calculated cycle of thermal atomic layer deposition (ALD), in growth on one face of the film itself, so it says nothing of nucleation on another material. Its values are calculated, and use a measurement only where they say so. The precursor and the process may never have been tried, and volatility wasn't calculated. * marks an adsorbed species, (g) a gas and (s) a solid. Formulas show which atoms are joined, and no multiple bonds.", "caveat": "In rev-vdW-DF2's tests of this slab with Cl, CO and an adatom, a finer k-mesh than the energies' moved an energy of adsorption by up to 0.02 eV (1.0%), a wider cell (where the site was the same) by 0.05 eV (2.3%), and more held layers by 0.06 eV (2.9%), where the percentages are of those energies' mean size.", "series": ["Thermal ALD on Ir(111) with CH3CH2I and then H2, in which the metal's precursor changes", "Thermal ALD on Ir(111) from Ir(MeCp)(chd), in which the co-reactant changes", "Thermal ALD from Ir(MeCp)(chd) and CH3CH2I and then H2, in which the film or its face changes"], "conditions": "Ir(MeCp)(chd) at 10 Pa for 2 s, then CH3CH2I at 100 Pa for 10 s, then H2 at 100 Pa for 10 s, each followed by 5 s in vacuum.", "method": {"slab": "The slab was cut from the crystal at rev-vdW-DF2's lattice (a = 3.859 Å), and is 11.1 Å thick, with its lowest 67% of atoms held.", "dft": "Plane-wave PAW DFT in our DFT code. Each adsorbed fragment and each step was calculated alone on a slab about 11 to 14 Å wide. Learned potentials proposed poses and paths, and rev-vdW-DF2 gave the structures and the adsorbates' harmonic vibrations. r²SCAN+rVV10, optB88-vdW and RPBE are single points on those. optB88-vdW is close kin to rev-vdW-DF2, so their agreement shows little. RPBE has no dispersion, and can leave a molecule unbound on those structures, which acts as a false barrier to its landing, so its kinetics means little for bulky precursors.", "network": "The steps were listed by rule: the loss of each ligand, the scissions of small fragments, chosen transfers of H and of ligands, and the ways to volatile products. A step outside that list may be faster. A metal complex or silane that any of our cycles doses is taken only in the pose in which it lands, even where a step makes it on the face. Some have a form that is lower by 0.2 to about 2 eV, so such a step can be far too slow. A larger ligand breaks down only by the one or two routes that a rough search with the learned potential PET-MAD found easiest, and takes H in one order. That choice matters: for one Ru precursor, adding other cycles' carbon fragments cut the growth 7 to 600 times, and the precursor's own deposition thousands of times.", "rates": "Harmonic transition-state theory, on the adsorbates' own modes less a saddle's lowest, with those under 50 cm⁻¹ raised to that, and ideal gases with their full entropy. There's no tunnelling, and equivalent paths count once. Diffusion and a molecule's landing in its adsorbed state are assumed to have no barrier. An atom joins or leaves a solid, with no barrier, as a bare adatom. On a flat face a lone one usually lies well above the solid, so the last ligand may leave more easily at a real step or island. A metal atom can also do so with one of the face's O, as at a kink, and in a further run with one halogen. Either can give etching, which may or may not be real. Where DFT's layers of a compound film's own elements, or of Al or Zn, gather into islands, atoms also pass straight between those and the solids, which can speed etching as well as growth, though a step's values are a lone adatom's. Other atoms first have to leave theirs.", "simulation": "Our own mean-field rate equations, with 15 sites a nm² and nothing fitted to measurements, ran from the clean face for up to 100 cycles. Residues can go on building up for thousands, so even a growth that isn't marked as still changing may later fall, or stop. By-products never return, one with a metal, Si or B but no C or H leaves no faster than its vapour pressure in that functional allows (where it isn't also a reactant, and the calculated solids and 100 Pa of O2 can make it up; RPBE's is often many powers of ten above the others', and can give false etching), and the face keeps its structure. In a cycle, residues stay on top and block the face, and a solid that their chemical potentials favour is only noted. The precursor was also run by itself, on the steps that all its cycles on this face share, and once more with its metal's carbides, nitrides, oxides and phosphides free to grow and one atomic layer of the film within reach. Any carbon of its own can also become graphite, with no barrier, in a third such run, and in no other. In those three its own O, and its N except on a nitride, are crowded as its other fragments are. No other solid has a surface of its own, so the model can miss the growth of an oxide that ends a real window. The cycles ended sooner only where they repeated exactly, or were very slow to integrate. Any others are marked as still changing if their deposit varied by over 5% plus 0.005 atoms a nm² in the last 30, unless they swing. A swing's mean can depend on the time steps. Bare foreign adatoms that are under 1e-20 a site name no solid, unless the face also holds islands of them, or bare carbon chains.", "crowding": "A fragment's binding weakens as in DFT's layers of it, or of one with the same two or more atoms other than H, and steeply beyond the densest, which a small cell can make too sharp for a large ligand. Any other, and NH3, is raised by the layer's spreading pressure times its van der Waals footprint, and if it's volatile by at most its binding. Any attraction in DFT's layers is left out, unless single atoms gather into islands. A gas with a calculated vapour pressure counts as volatile above 1e-4 Pa, a sharp switch that can itself start or stop the growth. Only this cycle's own layers lend their curves, so another cycle on this face may crowd the same fragment differently. A molecule that may lie on top of the layer takes almost no room, so one that evaporates slowly can pile up past a layer. A metal complex's saddle is raised as its reactants are, and any other by the mean of its two sides. There are no hydrogen bonds between unlike species, so NH3 and H2O are hindered too much. In 5678 of our rev-vdW-DF2 calculations of a fragment or a saddle in a layer of another, made after this rule was chosen, the mean rise was 0.52 eV, and 0.80 eV by this rule, whose mean error was 0.50 eV (77% of the rises' mean size). 40% of those layers were of O, CO, Cl or F, and 75% on pure metals. A full layer can jam, since a step's products need their whole size in it, which can give a false lack of growth. Growth can be very sensitive to those sizes: making one residue 7% smaller cut one cycle's a hundredfold, and giving fragments that differ only in H their own sizes, in place of one, moved some onsets by over 200 K, in several functionals alike. The model also assumes that H crowds only H, that bare metal atoms crowd only each other, that a co-reactant's own O, N, halogen, Si, B, Al or Zn species crowd only each other (but for O beside a halide or oxide precursor), and that all the rest crowd each other. In DFT's layers those groups do crowd each other. The assumption stands in for a real layer's defects and for reactions on top of it, so the groups' amounts can add up to more than a real face holds. One further run has a single group. Where a layer was calculated in two cells, and its lone fragment binds more strongly in the wider one than in the narrower, that gain counts as part of the crowding here, also for the fragments that take its curve, and so isn't in the printed steps."}, "checks_against_measurements": ["This model missed our pass mark against published processes (70% of each outcome right, and temperatures within 50 K, better than guessing their median and 75% in order). So did an earlier version, whose cases guided its changes. It ran at its own doses, on flat faces, and is fitted to no case, but wasn't built blind to any. Growth counted, self-limited or not, at any temperature that the paper tried, unless one foreign solid stayed favoured. The figures are rev-vdW-DF2's. Its new cases are too few for a pass. Of 6 processes that grew the metal, it grew it in 3, but all of those are just old cases with one more dose. In 6 that grew an oxide or a nitride, it grew no metal, but nothing else either. For 7 precursors, its temperatures of decomposition were a mean 219 K from the published ones (42% of the absolute temperature; +162 K with its sign), or 120 K (23%; +40 K) if their carbon can become graphite, against 85 K for guessing their median. Many of the published ones are only upper bounds, and one is disputed. On the old cases, which are no test of the changes, it grew the metal in 19 of the 24 that did (RPBE in 4, and rev-vdW-DF2 in 2 if every adsorbate crowds every other), and wrongly in 3 of the 11 that didn't. It was off by 78 K (16%; +58 K) in 18 lowest reported temperatures of growth, against 47 K for guessing, and by 267 K (50%; +255 K) in 8 of decomposition, or 126 K (24%; +37 K) with graphite, against 86 K. Temperatures outside 50 to 650 °C count as those ends, and without graphite 9 of the 15 precursors didn't decompose below 650 °C. Most of the processes that grew the metal burn the ligands of Ru, Rh or Ir, and none confirms the model's growth from a chloride, or of a silicide or an aluminide.", "Against the tabulated enthalpies of 26 whole reactions of 12 precursors (halides, carbonyls and RuO₄), for each molecule of precursor, the mean absolute error was 1.57 eV (47% of the mean size) in rev-vdW-DF2, 1.59 (47%) in r²SCAN+rVV10, 1.94 (57%) in optB88-vdW and 1.76 (52%) in RPBE. Every one was too far uphill in every method, so the methods' spread doesn't show this error. VASP repeated three of them in all but RPBE, and was a further 0.05 to 0.36 eV uphill (2% to 13% of the error). In rev-vdW-DF2, 93 differences between them of over 0.3 eV (5.1 on average) were 15% off, and 95% had the right sign. So rev-vdW-DF2 missed our pass mark (0.5 eV and 15%). For 3 that burn two precursors' ligands, the mean absolute error was 5.53 eV (8.9% of the mean size) in rev-vdW-DF2, 4.46 (7.1%) in r²SCAN+rVV10, 5.67 (9.1%) in optB88-vdW and 4.88 (7.8%) in RPBE. So rev-vdW-DF2 missed our pass mark (the same).", "Against 15 barriers of small molecules on Ru, Rh, Ir and NiAl, derived from measurements (three are those of functionals that match molecular beams, one of them RPBE), the mean absolute error was 0.41 eV (46% of the mean size) in rev-vdW-DF2, 0.50 (55%) in r²SCAN+rVV10, 0.35 (39%) in optB88-vdW and 0.16 (18%) in RPBE. On average rev-vdW-DF2 put the 7 from the gas 0.56 eV (77%) too low, the 5 splittings on the surface 0.29 eV (31%) too low and the 3 recombinations 0.28 eV (22%) too high. In rev-vdW-DF2, 29 differences between them of over 0.2 eV (0.87 on average) were 58% off, and 86% had the right sign. So rev-vdW-DF2 missed our pass mark (0.2 eV and 25%, with differences under 50% off and 85% right in sign). RPBE met it. Trends between faces are barely tested. No measured case had a halogen, a precursor or a large ligand, or was on Mo or a silicide.", "Against 9 binding energies of H, O and small molecules on Ru, Rh and Ir, derived from measurements, the mean absolute error was 0.33 eV (29% of the mean size) in rev-vdW-DF2, 0.49 (43%) in r²SCAN+rVV10, 0.33 (29%) in optB88-vdW and 0.29 (25%) in RPBE. In rev-vdW-DF2, all of them were too strong. RPBE's error is mostly that of NH₃ and two alkanes, which it binds too weakly or not at all. In rev-vdW-DF2, 7 differences between them of over 0.2 eV (0.61 on average) were 25% off, and 100% had the right sign. So rev-vdW-DF2 missed our pass mark (0.2 eV and 25%, with differences under 50% off and 85% right in sign). Trends between faces are barely tested. No measured case had a halogen, a precursor or a large ligand, or was on Mo or a compound."], "this_network": {"fragments": 74, "steps": {"with a saddle": 85, "with an estimated top": 4, "dropped, since a fragment of theirs falls apart by itself": 3}, "layers": 9}, "how_steps_are_given": "Each functional's list is the reaction energy and the barrier (electronic, in eV), and log10 of the rate constant per second at 200, 300 and 400 °C. All are for the bare face, and count from reactants that lie apart, so crowding changes them. A rate is the constant times each reactant's coverage, and a landing's is for one site at its dose's pressure. The bonds and the prefactor are rev-vdW-DF2's, and the prefactor goes with the electronic barrier at 300 °C. The lists of fastest steps rank only scissions, chosen transfers and desorption, and not additions or most other reverse steps, which may be faster.", "cycle": {"simulation": "rev-vdW-DF2's at 400 °C", "outcome": "self-limited growth, with solid C favoured", "its last cycle's balance for each Ir atom, to two figures, without traces but with side reactions, which an endless supply of gas can make huge": "Ir(MeCp)(chd)(g) + 78 CH3CH2I(g) → Ir(s) + 0.86 C6H6(g) + 77 C2H4(g) + 22 H2(g) + 32 I2(g) + 8.7 CH4(g) + 13 HI(g) + 0.29 I(g)", "doubt": "For its gases to leave at 400 °C, the model's crowding has to weaken their binding: I2's by at least 1.7 eV and I's by at least 1.1 eV. On a real face they may stay, or react in another way.", "route": "One closed route along that cycle's net flows, for one unit of Ir. Others run beside it, so its net reaction needn't be the balance. On balance this route takes up no CH3CH2I.", "net": {"reaction": "Ir(MeCp)(chd)(g) + 9/2 H2(g) → Ir(s) + 6 C2H4(g)", "electronic energy, and free energy at 200, 300 and 400 °C with each gas at 1 bar, in eV": {"rev-vdW-DF2": [0.55, -0.3, -0.58, -0.83], "r²SCAN+rVV10": [0.5, -0.35, -0.63, -0.89], "optB88-vdW": [0.31, -0.54, -0.82, -1.08], "RPBE": [-0.47, -1.32, -1.6, -1.86]}, "agreement": "The functionals agree on the sign at 300 °C, where they differ by up to 1.02 eV, or 112% of its mean size.", "by_other_methods": {"about": "Enthalpy at 298 K, partly from measurement. The gases and the solid's free atoms are in each method, in Gaussians, with rev-vdW-DF2's vibrations. The atoms condense by their elements' measured enthalpies of sublimation (CRC Handbook, 2000), and a compound forms from its elements in rev-vdW-DF2. It has no spin–orbit coupling, whose lowering of a heavy atom would put deposition further downhill. No rate or simulation uses it. Against the tabulated enthalpies of 12 reductions of gaseous halides and oxides by H₂, the mean absolute error was 0.46 eV (20% of the mean size) in ωB97M-V, 0.55 (23%) in ωB97M(2) and 0.35 (15%) in CCSD(T). So ωB97M-V missed our pass mark (0.5 eV and 15%). On the 26 reactions by which the slabs' methods were checked, the mean absolute error was 0.72 eV (21% of the mean size) in ωB97M-V, 0.85 (25%) in ωB97M(2) and 0.32 (9.4%) in CCSD(T). On the 3 that burn ligands, the mean absolute error was 1.68 eV (2.7% of the mean size) in ωB97M-V, 1.68 (2.7%) in ωB97M(2) and 0.32 (2.1%) in CCSD(T) (on the 1 that gave a value). No scored case had Rh or Ir.", "enthalpy_at_25_°C_eV": {"CCSD(T)": 1.09, "ωB97M-V": 0.88, "ωB97M(2)": 1.84}}}, "doses": [{"dose": "Ir(MeCp)(chd)", "sum": "Ir(MeCp)(chd)(g) + 14 C* → Ir(s) + 2 CCHCHCHC* + 4 CCHCHC* + 1/2 H2(g)", "steps": [{"step": "Ir(MeCp)(chd)(g) → Ir(MeCp)(chd)*", "rev-vdW-DF2": [-1.18, 0.0, 3.6, 3.6, 3.6], "r²SCAN+rVV10": [-1.57, 0.0, 3.6, 3.6, 3.6], "optB88-vdW": [-1.26, 0.0, 3.6, 3.6, 3.6], "RPBE": [0.53, 0.53, -7.6, -6.5, -5.7]}, {"step": "Ir(MeCp)(chd)* → Ir(chd)* + (MeCp)*", "note": "Its top isn't a converged saddle, but is held where a learned potential's was.", "rev-vdW-DF2": [-2.94, 0.32, 9.7, 10.1, 10.4], "r²SCAN+rVV10": [-3.18, 0.25, 10.5, 10.8, 11.0], "optB88-vdW": [-2.81, 0.43, 8.5, 9.1, 9.6], "RPBE": [-2.25, 1.01, 2.3, 4.0, 5.2], "log10_prefactor": 12.9}, {"step": "Ir(chd)* → Ir(cyclo[CH2CHCHCHCHCH])* + H*", "rev-vdW-DF2": [-0.08, 0.57, 8.1, 8.8, 9.4], "r²SCAN+rVV10": [-0.14, 0.59, 7.8, 8.7, 9.2], "optB88-vdW": [-0.04, 0.58, 8.0, 8.8, 9.3], "RPBE": [0.04, 0.87, 4.9, 6.2, 7.2], "bonds_at_the_saddle": "C–H 1.53 Å", "log10_prefactor": 13.9}, {"step": "Ir(cyclo[CH2CHCHCHCHCH])* → Ir* + cyclo[CH2CHCHCHCHCH]*", "rev-vdW-DF2": [0.1, 0.68, 4.5, 5.6, 6.4], "r²SCAN+rVV10": [0.0, 0.62, 5.2, 6.2, 6.9], "optB88-vdW": [0.19, 0.78, 3.5, 4.8, 5.7], "RPBE": [0.91, 1.55, -4.7, -2.0, -0.1], "bonds_at_the_saddle": "Ir–C 2.31 Å", "log10_prefactor": 11.6}, {"step": "cyclo[CH2CHCHCHCHCH]* → C6H6* + H*", "rev-vdW-DF2": [-0.47, 0.44, 9.3, 9.9, 10.4], "r²SCAN+rVV10": [-0.54, 0.41, 9.6, 10.2, 10.6], "optB88-vdW": [-0.41, 0.54, 8.2, 9.0, 9.6], "RPBE": [-0.35, 0.55, 8.1, 9.0, 9.6], "bonds_at_the_saddle": "C–H 1.50 Å", "log10_prefactor": 13.8}, {"step": "(MeCp)* → cyclo[C(CH2)CHCHCHCH]* + H*", "rev-vdW-DF2": [-0.49, 0.51, 9.1, 9.9, 10.4], "r²SCAN+rVV10": [-0.62, 0.43, 9.9, 10.5, 11.0], "optB88-vdW": [-0.43, 0.61, 8.0, 9.0, 9.6], "RPBE": [-0.32, 0.66, 7.5, 8.5, 9.3], "bonds_at_the_saddle": "C–H 1.38 Å", "log10_prefactor": 14.3}, {"step": "cyclo[C(CH2)CHCHCHCH]* → cyclo[C(CH)CHCHCHCH]* + H*", "rev-vdW-DF2": [0.59, 1.1, 2.6, 4.4, 5.7], "r²SCAN+rVV10": [0.54, 1.11, 2.6, 4.4, 5.7], "optB88-vdW": [0.68, 1.21, 1.4, 3.4, 4.9], "RPBE": [0.67, 1.19, 1.7, 3.7, 5.1], "bonds_at_the_saddle": "C–H 1.51 Å", "log10_prefactor": 14.1}, {"step": "C6H6* → cyclo[CCHCHCHCHCH]* + H*", "rev-vdW-DF2": [0.56, 1.2, 2.2, 4.2, 5.7], "r²SCAN+rVV10": [0.47, 1.16, 2.6, 4.5, 5.9], "optB88-vdW": [0.62, 1.29, 1.2, 3.4, 4.9], "RPBE": [0.6, 1.26, 1.6, 3.7, 5.2], "bonds_at_the_saddle": "C–H 1.58 Å", "log10_prefactor": 14.7}, {"step": "cyclo[C(CH)CHCHCHCH]* → cyclo[C(C)CHCHCHCH]* + H*", "rev-vdW-DF2": [0.02, 0.63, 7.7, 8.7, 9.4], "r²SCAN+rVV10": [-0.04, 0.61, 8.0, 8.9, 9.6], "optB88-vdW": [0.08, 0.71, 6.9, 8.0, 8.8], "RPBE": [0.07, 0.69, 7.1, 8.2, 9.0], "bonds_at_the_saddle": "C–H 1.49 Å", "log10_prefactor": 14.3}, {"step": "cyclo[CCHCHCHCHCH]* → cyclo[CCCHCHCHCH]* + H*", "rev-vdW-DF2": [0.26, 1.01, 3.8, 5.6, 6.9], "r²SCAN+rVV10": [0.37, 1.17, 2.1, 4.2, 5.7], "optB88-vdW": [0.09, 0.84, 5.6, 7.1, 8.1], "RPBE": [-0.25, 0.51, 9.1, 10.0, 10.7], "bonds_at_the_saddle": "C–H 1.23 Å", "log10_prefactor": 14.5}, {"step": "cyclo[CCCHCHCHCH]* → CCHCHCHCHC*", "rev-vdW-DF2": [-0.6, 1.0, 3.3, 5.1, 6.3], "r²SCAN+rVV10": [-0.85, 1.04, 2.9, 4.7, 6.0], "optB88-vdW": [-0.36, 1.08, 2.5, 4.4, 5.7], "RPBE": [-0.09, 1.03, 3.0, 4.8, 6.1], "bonds_at_the_saddle": "C–C 1.85 Å", "log10_prefactor": 13.9}, {"step": "cyclo[C(C)CHCHCHCH]* → cyclo[C(C)CCHCHCH]* + H*", "rev-vdW-DF2": [0.34, 0.98, 4.6, 6.3, 7.4], "r²SCAN+rVV10": [0.34, 1.02, 4.2, 5.9, 7.1], "optB88-vdW": [0.28, 0.96, 4.9, 6.5, 7.6], "RPBE": [0.17, 0.84, 6.1, 7.5, 8.5], "bonds_at_the_saddle": "C–H 1.47 Å", "log10_prefactor": 14.9}, {"step": "cyclo[C(C)CCHCHCH]* → CCHCHCHCC*", "rev-vdW-DF2": [-0.29, 0.95, 4.1, 5.8, 7.0], "r²SCAN+rVV10": [-0.3, 1.03, 3.2, 5.1, 6.4], "optB88-vdW": [-0.37, 0.93, 4.3, 6.0, 7.2], "RPBE": [-0.51, 0.8, 5.7, 7.1, 8.2], "bonds_at_the_saddle": "C–C 1.96 Å", "log10_prefactor": 14.2}, {"step": "CCHCHCHCHC* → CCHCHCHCC* + H*", "rev-vdW-DF2": [0.47, 1.58, -1.3, 1.4, 3.4], "r²SCAN+rVV10": [0.55, 1.74, -3.0, 0.0, 2.2], "optB88-vdW": [0.34, 1.5, -0.5, 2.1, 4.0], "RPBE": [0.12, 1.29, 1.7, 4.0, 5.5], "bonds_at_the_saddle": "C–H 1.41 Å", "log10_prefactor": 15.3}, {"step": "CCHCHCHCC* → CCHCHCHC* + C*", "times": "2", "rev-vdW-DF2": [-0.56, 0.9, 4.0, 5.6, 6.7], "r²SCAN+rVV10": [-0.75, 0.92, 3.8, 5.4, 6.6], "optB88-vdW": [-0.4, 1.0, 3.0, 4.8, 6.0], "RPBE": [-0.23, 1.04, 2.5, 4.4, 5.7], "bonds_at_the_saddle": "C–C 1.92 Å", "log10_prefactor": 13.5}, {"step": "C* + H* → CH*", "times": "8", "rev-vdW-DF2": [-0.47, 0.63, 6.5, 7.6, 8.4], "r²SCAN+rVV10": [-0.37, 0.68, 6.0, 7.2, 8.1], "optB88-vdW": [-0.5, 0.66, 6.2, 7.3, 8.2], "RPBE": [-0.54, 0.62, 6.6, 7.7, 8.5], "bonds_at_the_saddle": "C–H 1.53 Å", "log10_prefactor": 13.2}, {"step": "CH* + C* → CHC*", "times": "4", "rev-vdW-DF2": [0.72, 1.44, -2.3, 0.4, 2.3], "r²SCAN+rVV10": [0.79, 1.53, -3.2, -0.4, 1.6], "optB88-vdW": [0.68, 1.41, -2.0, 0.6, 2.5], "RPBE": [0.65, 1.41, -2.0, 0.7, 2.5], "bonds_at_the_saddle": "C–C 2.29 Å", "log10_prefactor": 13.0}, {"step": "CHC* + CH* → CHCHC*", "times": "4", "rev-vdW-DF2": [0.0, 1.27, -0.5, 1.8, 3.4], "r²SCAN+rVV10": [0.08, 1.4, -1.9, 0.7, 2.5], "optB88-vdW": [-0.05, 1.25, -0.3, 2.0, 3.6], "RPBE": [-0.01, 1.27, -0.6, 1.8, 3.4], "bonds_at_the_saddle": "C–C 2.00 Å", "log10_prefactor": 13.0}, {"step": "CHCHC* + C* → CCHCHC*", "times": "4", "rev-vdW-DF2": [-0.53, 1.12, 1.2, 3.2, 4.7], "r²SCAN+rVV10": [-0.42, 1.27, -0.4, 1.9, 3.6], "optB88-vdW": [-0.54, 1.12, 1.2, 3.3, 4.7], "RPBE": [-0.57, 1.12, 1.2, 3.3, 4.7], "bonds_at_the_saddle": "C–C 2.13 Å", "log10_prefactor": 13.1}, {"step": "2 H* → H2*", "times": "1/2", "rev-vdW-DF2": [0.96, 1.01, 4.0, 6.0, 7.3], "r²SCAN+rVV10": [1.18, 1.19, 2.2, 4.4, 6.0], "optB88-vdW": [0.88, 0.95, 4.7, 6.5, 7.8], "RPBE": [0.77, 0.93, 4.9, 6.7, 7.9], "bonds_at_the_saddle": "H–H 0.76 Å", "log10_prefactor": 14.9}, {"step": "H2* → H2(g)", "times": "1/2", "rev-vdW-DF2": [0.05, 0.05, 11.1, 11.0, 11.0], "r²SCAN+rVV10": [0.06, 0.06, 11.0, 10.9, 10.9], "optB88-vdW": [0.06, 0.06, 11.0, 10.9, 10.9], "RPBE": [-0.02, 0.0, 11.8, 11.6, 11.5], "log10_prefactor": 11.4}, {"step": "Ir* → Ir(s)", "reaction_energy_eV": {"rev-vdW-DF2": -1.83, "r²SCAN+rVV10": -1.93, "optB88-vdW": -1.73, "RPBE": -1.72}}]}, {"dose": "H2", "sum": "2 CCHCHCHC* + 4 CCHCHC* + 5 H2(g) → 6 C2H4(g) + 14 C*", "steps": [{"step": "CCHCHCHC* → CHCHCHC* + C*", "times": "2", "rev-vdW-DF2": [0.59, 1.66, -4.9, -1.9, 0.2], "r²SCAN+rVV10": [0.45, 1.64, -4.8, -1.8, 0.3], "optB88-vdW": [0.71, 1.67, -5.1, -2.1, 0.1], "RPBE": [0.73, 1.72, -5.6, -2.5, -0.3], "bonds_at_the_saddle": "C–C 2.58 Å", "log10_prefactor": 12.6}, {"step": "H2(g) → H2*", "times": "5", "rev-vdW-DF2": [-0.05, 0.0, 5.8, 5.7, 5.7], "r²SCAN+rVV10": [-0.06, 0.0, 5.8, 5.7, 5.7], "optB88-vdW": [-0.06, 0.0, 5.8, 5.7, 5.7], "RPBE": [0.02, 0.02, 5.8, 5.7, 5.7]}, {"step": "H2* → 2 H*", "times": "5", "rev-vdW-DF2": [-0.96, 0.06, 10.7, 10.8, 10.9], "r²SCAN+rVV10": [-1.18, 0.0, 11.3, 11.3, 11.3], "optB88-vdW": [-0.88, 0.07, 10.6, 10.7, 10.8], "RPBE": [-0.77, 0.16, 9.6, 9.9, 10.1], "bonds_at_the_saddle": "H–H 0.76 Å", "log10_prefactor": 11.3}, {"step": "CHCHCHC* → CHCHC* + CH*", "times": "6", "rev-vdW-DF2": [-0.22, 0.89, 4.4, 6.0, 7.1], "r²SCAN+rVV10": [-0.3, 0.92, 4.0, 5.7, 6.8], "optB88-vdW": [-0.18, 0.94, 3.8, 5.5, 6.7], "RPBE": [-0.19, 0.93, 3.9, 5.6, 6.7], "bonds_at_the_saddle": "C–C 1.95 Å", "log10_prefactor": 13.7}, {"step": "CHCHC* → CHC* + CH*", "times": "6", "rev-vdW-DF2": [0.0, 1.27, 0.6, 2.9, 4.5], "r²SCAN+rVV10": [-0.08, 1.32, 0.2, 2.5, 4.1], "optB88-vdW": [0.05, 1.3, 0.4, 2.7, 4.3], "RPBE": [0.01, 1.29, 0.5, 2.8, 4.4], "bonds_at_the_saddle": "C–C 2.00 Å", "log10_prefactor": 14.1}, {"step": "CH* → C* + H*", "times": "12", "rev-vdW-DF2": [0.47, 1.1, 2.6, 4.5, 5.8], "r²SCAN+rVV10": [0.37, 1.05, 3.2, 4.9, 6.2], "optB88-vdW": [0.5, 1.17, 1.9, 3.9, 5.3], "RPBE": [0.54, 1.17, 1.9, 3.9, 5.3], "bonds_at_the_saddle": "C–H 1.53 Å", "log10_prefactor": 14.2}, {"step": "CCHCHC* + H* → CHCHCHC*", "times": "4", "rev-vdW-DF2": [0.28, 0.6, 6.7, 7.8, 8.5], "r²SCAN+rVV10": [0.36, 0.63, 6.4, 7.5, 8.3], "optB88-vdW": [0.21, 0.64, 6.3, 7.4, 8.2], "RPBE": [0.22, 0.61, 6.5, 7.7, 8.4], "bonds_at_the_saddle": "C–H 1.46 Å", "log10_prefactor": 13.0}, {"step": "CHC* + H* → CH2C*", "times": "6", "rev-vdW-DF2": [-0.66, 0.78, 5.0, 6.4, 7.3], "r²SCAN+rVV10": [-0.58, 0.89, 3.8, 5.4, 6.5], "optB88-vdW": [-0.72, 0.78, 4.9, 6.3, 7.3], "RPBE": [-0.75, 0.8, 4.7, 6.1, 7.1], "bonds_at_the_saddle": "C–H 1.60 Å", "log10_prefactor": 13.2}, {"step": "CH2C* + H* → CH2CH*", "times": "6", "rev-vdW-DF2": [0.45, 0.62, 6.2, 7.3, 8.1], "r²SCAN+rVV10": [0.6, 0.64, 5.5, 6.8, 7.7], "optB88-vdW": [0.39, 0.65, 6.0, 7.1, 8.0], "RPBE": [0.42, 0.62, 6.3, 7.4, 8.2], "bonds_at_the_saddle": "C–H 1.39 Å", "log10_prefactor": 12.8}, {"step": "CH2CH* + H* → C2H4*", "times": "6", "rev-vdW-DF2": [0.17, 0.45, 8.0, 8.8, 9.4], "r²SCAN+rVV10": [0.25, 0.45, 8.0, 8.8, 9.4], "optB88-vdW": [0.08, 0.48, 7.6, 8.5, 9.2], "RPBE": [0.06, 0.45, 8.0, 8.8, 9.4], "bonds_at_the_saddle": "C–H 1.48 Å", "log10_prefactor": 12.7}, {"step": "C2H4* → C2H4(g)", "times": "6", "rev-vdW-DF2": [1.39, 1.39, 2.7, 5.1, 6.8], "r²SCAN+rVV10": [1.6, 1.6, 0.4, 3.2, 5.2], "optB88-vdW": [1.35, 1.35, 3.1, 5.5, 7.1], "RPBE": [0.61, 0.61, 11.0, 12.0, 12.7], "log10_prefactor": 17.3}]}]}, "competing_reactions": {"fastest_steps_of_each_reactant_and_ligand": {"Ir(MeCp)(chd)*": [{"step": "Ir(MeCp)(chd)* → Ir(chd)* + (MeCp)*", "values": "as above"}, {"step": "Ir(MeCp)(chd)* → Ir(cyclo[CH2CHCHCHCHCH])(MeCp)* + H*", "rev-vdW-DF2": [-2.83, 0.49, 8.9, 9.8, 10.4], "r²SCAN+rVV10": [-3.16, 0.63, 7.4, 8.5, 9.3], "optB88-vdW": [-2.6, 0.49, 9.0, 9.8, 10.4], "RPBE": [-1.2, 0.03, 13.0, 13.1, 13.1], "bonds_at_the_saddle": "C–H 1.60 Å", "log10_prefactor": 14.1}, {"step": "Ir(MeCp)(chd)* → Ir(cyclo[C(CH2)CHCHCHCH])(chd)* + H*", "rev-vdW-DF2": [-2.82, 0.6, 7.7, 8.8, 9.5], "r²SCAN+rVV10": [-3.1, 0.62, 7.5, 8.6, 9.3], "optB88-vdW": [-2.63, 0.71, 6.6, 7.8, 8.7], "RPBE": [-1.71, 0.58, 8.0, 9.0, 9.7], "bonds_at_the_saddle": "C–H 1.44 Å", "log10_prefactor": 14.1}, {"step": "Ir(MeCp)(chd)* → Ir(MeCp)(chd)(g)", "rev-vdW-DF2": [1.18, 1.18, 5.9, 8.1, 9.6], "r²SCAN+rVV10": [1.57, 1.57, 1.8, 4.6, 6.6], "optB88-vdW": [1.26, 1.26, 5.0, 7.3, 8.9], "RPBE": [-0.53, 0.0, 13.0, 13.1, 13.1], "log10_prefactor": 18.5}], "CH3CH2I*": [{"step": "CH3CH2I* → C2H5* + I*", "note": "In DFT further bonds parted beyond its top.", "rev-vdW-DF2": [-1.28, 0.21, 11.5, 11.7, 11.9], "r²SCAN+rVV10": [-1.45, 0.22, 11.3, 11.6, 11.8], "optB88-vdW": [-1.26, 0.23, 11.2, 11.5, 11.7], "RPBE": [-1.07, 0.28, 10.7, 11.1, 11.3], "bonds_at_the_saddle": "C–I 2.57 Å", "log10_prefactor": 13.5}, {"step": "CH3CH2I* → CH2CH2I* + H*", "note": "In DFT further bonds parted beyond its top.", "rev-vdW-DF2": [-0.15, 0.22, 11.4, 11.6, 11.8], "r²SCAN+rVV10": [-0.26, 0.23, 11.3, 11.6, 11.8], "optB88-vdW": [-0.14, 0.24, 11.2, 11.5, 11.7], "RPBE": [0.1, 0.29, 10.6, 11.0, 11.3], "bonds_at_the_saddle": "C–H 1.19 Å", "log10_prefactor": 13.5}, {"step": "CH3CH2I* → CH3CH2I(g)", "rev-vdW-DF2": [1.17, 1.17, 4.3, 6.4, 7.8], "r²SCAN+rVV10": [1.42, 1.42, 1.7, 4.2, 5.9], "optB88-vdW": [1.13, 1.13, 4.8, 6.7, 8.1], "RPBE": [0.15, 0.15, 13.0, 13.1, 13.1], "log10_prefactor": 16.7}], "H2*": [{"step": "H2* → H2(g)", "values": "as above"}, {"step": "H2* → 2 H*", "values": "as above"}], "(MeCp)*": [{"step": "(MeCp)* → cyclo[C(CH2)CHCHCHCH]* + H*", "values": "as above"}], "chd*": [{"step": "chd* → cyclo[CH2CHCHCHCHCH]* + H*", "rev-vdW-DF2": [-0.48, 0.44, 9.2, 9.8, 10.3], "r²SCAN+rVV10": [-0.6, 0.4, 9.6, 10.2, 10.6], "optB88-vdW": [-0.42, 0.53, 8.2, 9.0, 9.6], "RPBE": [-0.35, 0.56, 7.9, 8.8, 9.4], "bonds_at_the_saddle": "C–H 1.48 Å", "log10_prefactor": 13.7}, {"step": "chd* → chd(g)", "rev-vdW-DF2": [2.53, 2.53, -7.9, -3.2, 0.0], "r²SCAN+rVV10": [2.96, 2.96, -12.5, -7.0, -3.3], "optB88-vdW": [2.38, 2.38, -6.3, -1.9, 1.1], "RPBE": [0.81, 0.81, 10.5, 11.9, 12.9], "log10_prefactor": 19.0}]}, "the_precursor_alone": {"about": "One dose and purge of the precursor on the clean face at 400 °C, in rev-vdW-DF2's simulation.", "gases_given_off_less_taken_up_per_nm2": {"H2(g)": 6.2, "Ir(MeCp)(chd)(g)": -1.7, "C6H6(g)": 0.55}, "left_on_each_nm2": {"CCHCHCHC*": 2.6, "CCHCHC*": 0.82, "C*": 0.56}, "one_of_its_routes": "Ir(MeCp)(chd)(g) → Ir(s) + C6H6(g) + CCHCHCHC* + 3 H2(g) + C*", "steps": [{"step": "Ir(MeCp)(chd)(g) → Ir(MeCp)(chd)*", "values": "as above"}, {"step": "Ir(MeCp)(chd)* → Ir(chd)* + (MeCp)*", "values": "as above"}, {"step": "Ir(chd)* → Ir(cyclo[CH2CHCHCHCHCH])* + H*", "values": "as above"}, {"step": "Ir(cyclo[CH2CHCHCHCHCH])* → Ir* + cyclo[CH2CHCHCHCHCH]*", "values": "as above"}, {"step": "cyclo[CH2CHCHCHCHCH]* → C6H6* + H*", "values": "as above"}, {"step": "(MeCp)* → cyclo[C(CH2)CHCHCHCH]* + H*", "values": "as above"}, {"step": "cyclo[C(CH2)CHCHCHCH]* → cyclo[C(CH)CHCHCHCH]* + H*", "values": "as above"}, {"step": "C6H6* → C6H6(g)", "rev-vdW-DF2": [2.29, 2.29, -6.0, -1.8, 1.1], "r²SCAN+rVV10": [2.73, 2.73, -10.8, -5.8, -2.3], "optB88-vdW": [2.04, 2.04, -3.4, 0.3, 2.9], "RPBE": [0.5, 0.5, 13.0, 13.1, 13.1], "log10_prefactor": 18.3}, {"step": "cyclo[C(CH)CHCHCHCH]* → cyclo[C(C)CHCHCHCH]* + H*", "values": "as above"}, {"step": "cyclo[C(C)CHCHCHCH]* → cyclo[C(C)CCHCHCH]* + H*", "values": "as above"}, {"step": "cyclo[C(C)CCHCHCH]* → CCHCHCHCC*", "values": "as above"}, {"step": "CCHCHCHCC* → CCHCHCHC* + C*", "values": "as above"}, {"step": "2 H* → H2*", "times": "3", "values": "as above"}, {"step": "H2* → H2(g)", "times": "3", "values": "as above"}, {"step": "Ir* → Ir(s)", "values": "as above"}]}, "by_thermodynamics": {"about": "Each reactant's most favourable overall reaction by itself or with the film, whatever its rate, among the calculated solids and this network's gases, by rev-vdW-DF2's free energy at 300 °C.", "Ir(MeCp)(chd)": {"reaction": "Ir(MeCp)(chd)(g) → Ir(s) + 33/4 C(s) + 15/4 CH4(g)", "electronic energy, and free energy at 200, 300 and 400 °C with each gas at 1 bar, in eV": {"rev-vdW-DF2": [-5.45, -7.22, -7.55, -7.87], "r²SCAN+rVV10": [-5.63, -7.41, -7.73, -8.05], "optB88-vdW": [-5.64, -7.41, -7.74, -8.06], "RPBE": [-4.45, -6.23, -6.56, -6.87]}, "agreement": "The functionals agree on the sign at 300 °C, where they differ by up to 1.18 eV, or 16% of its mean size."}, "CH3CH2I": {"reaction": "CH3CH2I(g) → C(s) + CH4(g) + HI(g)", "electronic energy, and free energy at 200, 300 and 400 °C with each gas at 1 bar, in eV": {"rev-vdW-DF2": [-0.24, -0.93, -1.03, -1.14], "r²SCAN+rVV10": [-0.23, -0.91, -1.02, -1.12], "optB88-vdW": [-0.24, -0.92, -1.03, -1.14], "RPBE": [-0.18, -0.86, -0.97, -1.08]}, "agreement": "The functionals agree on the sign at 300 °C, where they differ by up to 0.06 eV, or 6% of its mean size."}, "H2": "none"}, "decomposition_in_the_gas": {"method": "Single points in Gaussian bases in our DFT code, on PBE0-D3(BJ) structures, for the single steps that a search with the learned potential OrbMol-v2 found likeliest. Saddles have transition-state theory's rates, and bonds that break without one a ceiling, from rejoining at every collision. The rates are for 10 Pa of the vapour in 100 Pa of N2, and are forward ones alone, so less is lost where the products rejoin. Surfaces, chains and routes of several steps aren't counted, and can be far faster. Against 5 measured rates of silanes' and aluminium alkyls' eliminations at high pressure, the rates were off by a mean factor of 18.1 in ωB97M-V, 19.8 in PBE0-D3(BJ) and 86.0 in r²SCAN-D4. As free-energy barriers, in ωB97M-V, 8 differences between them of over 0.2 eV (0.68 on average) were 29% off, and 100% had the right sign. So ωB97M-V missed our pass mark (tenfold, with differences under 50% off and 85% right in sign). No transition metal's rate was checked, nor the slowing at low pressure. These rates aren't in the simulation.", "Ir(MeCp)(chd)": {"fastest_at_400_°C": "Ir(MeCp)(chd) → IrH(chd) + cyclo[C(CH2)CHCHCHCH]", "doubts": ["A cyclic diene can pass its hydrogens to the metal and on to another ligand, or lose them as H2, in several steps, which the total lacks."], "log10 of a ceiling on the calculated channels' forward rate per second at 200, 300 and 400 °C": {"ωB97M-V": [-22.2, -14.9, -9.7], "PBE0-D3(BJ)": [-22.1, -14.8, -9.7], "r²SCAN-D4": [-19.7, -12.8, -7.9], "ωB97M(2)": [-24.3, -16.7, -11.3], "CCSD(T)": [-21.0, -13.8, -8.8]}}, "CH3CH2I": {"fastest_at_400_°C": "CH3CH2I → C2H5 + I", "log10 of a ceiling on the calculated channels' forward rate per second at 200, 300 and 400 °C": {"ωB97M-V": [-9.1, -5.1, -2.4], "PBE0-D3(BJ)": [-9.4, -5.3, -2.5], "r²SCAN-D4": [-8.0, -4.2, -1.5], "ωB97M(2)": [-10.2, -6.0, -3.1], "CCSD(T)": [-10.0, -5.8, -3.0]}}, "H2": {"fastest_at_400_°C": "H2 → 2 H", "log10 of a ceiling on the calculated channels' forward rate per second at 200, 300 and 400 °C": {"ωB97M-V": [-39.8, -31.6, -25.8], "PBE0-D3(BJ)": [-38.0, -30.1, -24.5], "r²SCAN-D4": [-39.4, -31.3, -25.6], "ωB97M(2)": [-39.8, -31.6, -25.8], "CCSD(T)": [-40.2, -31.9, -26.1]}}}}, "simulated_growth": {"about": "Simulated every 25 °C. Growth is the metal's atoms a nm² in the last cycle, and counts from 0.15. It's unlimited, as in chemical vapour deposition, if it's over 30 or if a dose of the precursor by itself still deposits over a quarter as much after 200 to 1,900 s of it, on the shared steps, which lack any traps or routes that this cycle's add. That deposit may then still be changing, by tenfold or more. What one reactant deposits otherwise is named at about that share, and etching is a net loss of the metal. Such rates assume an endless supply of gas. Self-limited growth needn't be saturated, since the cycle may clear the residues that stop a reactant by itself. A window is where growth is self-limited, the metal's share of the deposit is within 9 at.% of the film's, the precursor doesn't go on depositing with its residues, and no foreign solid is named. One is named only if it's favoured at the end of every dose (in unlimited growth, of the precursor's), among the elements and the incomplete set of compounds, nearly all binary, that were calculated. The face also has to hold over one atom a nm² of each of its foreign elements, even if only in whole ligands, so a solid may be favoured within a window too. Of several, the one that gains most for each of its atoms is named, though another may be more stable. Wherever growth passed those tests as self-limited, up to five cycles were also run with the precursor's dose 100 times as long, and likewise with that of any co-reactant with Al or Zn. The precursor's part of a deposit is its metal, and that co-reactant's is all the rest. Unless that part was then under 4.5 atoms a nm², or under 7.5 times the usual growth, whole runs followed with the dose 10 and 100 times as long, and one that swings gives its mean. A rise from one length to the next is steep if each usual dose's length adds over 0.15 atoms a nm², and over a quarter of the usual growth. Growth doesn't count as self-limited where that part passes 45 atoms a nm² (80 for the precursor on a metal, with a co-reactant of Si or B, or with one of Al or Zn where the precursor alone deposits under 0.15) with or after a steep rise, even if it then levels off. Where the hundredfold dose gave under 45, but over 13.5 and over 22.5 times the usual growth, a dose 1,000 times as long was run too, which counts only if its own rise is steep. All those runs start from the clean face, which a longer dose can poison sooner, so a rise can be missed. The amounts are given up to 400 °C, and not for the further runs. All four functionals put every checked deposition from a halide, a carbonyl or RuO4 too far uphill, by about half of its enthalpy's mean size, so a lack of growth, or etching, may be false even where they agree.", "doubt": "The precursor's carbon has no sink in the model's main runs, so any that stays shuts the face, and limits the growth by assumption. A lack of deposition by the precursor alone, or a window's upper end, is therefore no sign that it's stable. In the other limit, if its carbon can also become graphite with no barrier, which may be too easy, the precursor alone first goes on depositing at 425 °C in rev-vdW-DF2. Only bare C atoms and chains become graphite, so any other fragments can jam the face, and delay that by over 100 K.", "rev-vdW-DF2": {"outcomes": {"50 to 350 °C": "no growth of Ir, with solid C favoured", "375 to 650 °C": "self-limited growth, with solid C favoured"}, "°C": [100, 150, 200, 250, 300, 350, 400], "Ir in a cycle": [0.012, 0, 0, 0, 0, 0, 0.56], "Ir from the precursor alone, with no sink for its carbon": [0, 0, 0, 0, 0, 0, 0], "Ir from the precursor alone, if its residues can form solids, and its carbon graphite, with no barrier": [0, 0, 0, 0, 0, 0, 0], "still_changing_in_the_last_cycle": "250 °C", "C left in broken ligands by its first dose": [15, 14, 15, 15, 17, 18, 17], "at_350_°C_where_the_cycles_give_no_growth": {"left_on_each_nm2": {"I*": 3.8, "CCHCHCHC*": 2.9, "CCHCHC*": 1.1}, "most_limiting_step": "CH3* + H* → CH4*, in the dose and purge of H2. Its barrier on the bare face is 0.71 eV. Made ten times faster both ways, it raises the growth a few cycles later from 0.00013 to 0.49, the most of 38 tried that pile up no residue. Over the last 20 of 200 more cycles the mean growth is 0.49 with that haste, and 0.00013 without."}}, "r²SCAN+rVV10": {"outcomes": {"50 °C": "no growth of Ir", "75 to 175 °C": "no growth of Ir, with solid C favoured", "200 to 250 °C": "no growth of Ir", "275 to 350 °C": "no growth of Ir, with solid C favoured", "375 to 650 °C": "self-limited growth"}, "°C": [100, 150, 200, 250, 300, 350, 400], "Ir in a cycle": [0, 0, 0, 0, 0, 0, 1.4], "Ir from the precursor alone, with no sink for its carbon": [0, 0, 0, 0, 0, 0, 0], "Ir from the precursor alone, if its residues can form solids, and its carbon graphite, with no barrier": [0, 0, 0, 0, 0, 0, 0], "C left in broken ligands by its first dose": [15, 16, 16, 16, 18, 19, 19], "at_350_°C_where_the_cycles_give_no_growth": {"left_on_each_nm2": {"I*": 4.1, "CCHCHCHC*": 3.8, "CCHCHC*": 0.083}, "most_limiting_step": "None was confirmed. Making C2H5* → C2H4* + H* ten times faster both ways raises the growth a few cycles later from 0.00024 to 0.0041, the most of 42 tried that pile up no residue, but that gain fades. Over the last 20 of 200 more cycles the mean growth is 0.00024 with that haste, and 0.00018 without. No other step was followed so long."}}, "optB88-vdW": {"outcomes": {"50 to 375 °C": "no growth of Ir, with solid C favoured", "400 to 650 °C": "self-limited growth, with solid C favoured"}, "°C": [100, 150, 200, 250, 300, 350, 400], "Ir in a cycle": [0, 0, 0, 0, 0, 0, 0.64], "Ir from the precursor alone, with no sink for its carbon": [0.018, 0, 0, 0, 0, 0, 0], "Ir from the precursor alone, if its residues can form solids, and its carbon graphite, with no barrier": [0.025, 0, 0, 0, 0, 0, 1.5], "C left in broken ligands by its first dose": [13, 16, 16, 17, 18, 19, 18], "at_375_°C_where_the_cycles_give_no_growth": {"left_on_each_nm2": {"I*": 3.2, "CCHCHCHC*": 3.1, "CCHCHC*": 0.92}, "most_limiting_step": "CH3* + H* → CH4*, in the dose and purge of H2. Its barrier on the bare face is 0.77 eV. Made ten times faster both ways, it raises the growth a few cycles later from 0.0018 to 1.4, the most of 34 tried that pile up no residue. Over the last 20 of 200 more cycles the mean growth is 1.4 with that haste, and 0.0019 without."}}, "RPBE": {"outcomes": {"50 to 125 °C": "no growth of Ir", "150 to 525 °C": "no growth of Ir, with solid C favoured", "550 to 650 °C": "no growth of Ir"}, "°C": [100, 150, 200, 250, 300, 350, 400], "Ir in a cycle": [0, 0, 0, 0, 0, 0, 0], "Ir from the precursor alone, with no sink for its carbon": [0, 0, 0, 0, 0, 0, 0], "Ir from the precursor alone, if its residues can form solids, and its carbon graphite, with no barrier": [0, 0, 0, 0, 0, 0, 0], "C left in broken ligands by its first dose": [0, 0, 0, 0, 0, 0, 0], "at_400_°C_where_the_cycles_give_no_growth": {"left_on_each_nm2": {"C*": 2.9, "CCHCHCHC*": 0.55, "CCHCHC*": 0.19}, "most_limiting_step": "Ir(MeCp)(chd)* → Ir(cyclo[CH2CHCHCHCHCH])(MeCp)* + H*, in the dose and purge of Ir(MeCp)(chd). Its barrier on the bare face is 0.03 eV. Made ten times faster both ways, it raises the growth a few cycles later from 1.3e-05 to 2.3e-05, the most of 34 tried that pile up no residue. Over the last 20 of 200 more cycles the mean growth is 2.3e-05 with that haste, and 1.3e-05 without."}}, "rev-vdW-DF2, if every adsorbate crowds every other": {"50 to 350 °C": "no growth of Ir, with solid C favoured", "375 to 650 °C": "self-limited growth, with solid C favoured"}, "rev-vdW-DF2, if a metal atom can join or leave the film with one halogen, as at a kink": {"50 to 350 °C": "no growth of Ir, with solid C favoured", "375 to 650 °C": "self-limited growth, with solid C favoured"}}, "one_simulated_cycle": {"about": "Cycle 11 of rev-vdW-DF2's simulation at 400 °C, on each nm². Only the largest amounts are given.", "doses": [{"dose": "Ir(MeCp)(chd)", "gases_given_off_less_taken_up": {"H2(g)": 1.4, "Ir(MeCp)(chd)(g)": -0.56, "C6H6(g)": 0.48}, "left_after_its_purge": {"I*": 3.2, "CCHCHCHC*": 2.3, "CCHCHC*": 1.2, "C*": 0.55}}, {"dose": "CH3CH2I", "gases_given_off_less_taken_up": {"CH3CH2I(g)": -44, "C2H4(g)": 43, "H2(g)": 21, "I2(g)": 18, "HI(g)": 5.1, "I(g)": 0.16}, "left_after_its_purge": {"I*": 5.4, "CCHCHCHC*": 2.3, "CCHCHC*": 1.8}}, {"dose": "H2", "gases_given_off_less_taken_up": {"H2(g)": -9.9, "CH4(g)": 4.9, "HI(g)": 2.2, "C2H4(g)": 0.46}, "left_after_its_purge": {"I*": 3.2, "CCHCHCHC*": 1.8, "C*": 1.6, "CCHCHC*": 0.53}}]}, "simulated_window_up_to_400_°C": {"rev-vdW-DF2": "none", "r²SCAN+rVV10": "375 to 400 °C", "optB88-vdW": "none", "RPBE": "none", "agreement": "The functionals disagree on whether there is one.", "rev-vdW-DF2, if every adsorbate crowds every other": "none", "rev-vdW-DF2, if a metal atom can join or leave the film with one halogen, as at a kink": "none", "what the precursor's own deposition leaves of each window if its carbon can also become graphite with no barrier": {"r²SCAN+rVV10": "375 to 400 °C"}, "self-limited growth, without the window's other conditions": {"rev-vdW-DF2": "375 to 400 °C", "r²SCAN+rVV10": "375 to 400 °C", "optB88-vdW": "400 °C", "RPBE": "none"}}}